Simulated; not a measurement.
{"formula": "CsClO3", "space_group": "R3m", "property": "piezoelectric response", "method": {"name": "r²SCAN, from the Berry phases and stresses of strained cells, the Born charges and the vibrations at Γ, at 0 K", "program": "dft", "known_error": "In our tests of r²SCAN on three crystals like wurtzite, d₃₃ was 2 to 20% from the measured one, and a soft crystal's coefficients, or those whose electrons' and atoms' parts largely cancel, can be much further off."}, "notes": ["The coefficients are the independent ones of one domain, in Voigt's notation, with x along a and y in the plane of a and b. e is for a held strain, and d for a free crystal. Both change sign in the inverted crystal.", "The remaining notes are on the crystal's structure and ground state.", "The gap in r²SCAN is typically 20 to 30% too narrow, by our tests."], "values": {"largest_longitudinal_e_C_per_m2": 0.14, "largest_longitudinal_d_pC_per_N": 6.3, "largest_shear_d_pC_per_N": 11.3, "size_of_hydrostatic_d_pC_per_N": 5.2, "largest_longitudinal_g_mV_m_per_N": 133, "largest_thickness_coupling_k2_percent": 1.5, "largest_shear_thickness_coupling_k2_percent": 2.1, "largest_clamped_film_e31f_C_per_m2": 0.07, "largest_harvesting_figure_GPa": 0.1, "e_C_per_m2": {"e15": -0.09, "e22": 0.03, "e31": -0.07, "e33": -0.1}, "d_pC_per_N": {"d15": -10.3, "d22": 2.3, "d31": -0.4, "d33": -4.3}, "elastic_constants_GPa": {"C11": 35.6, "C12": 12.8, "C13": 12.1, "C33": 21.8, "C44": 9.8, "C14": -2.1}}, "structure": {"cell": {"a": 6.434, "c": 8.211}, "sites": [["Cs", "3a", 0, 0, 0], ["Cl", "3a", 0, 0, 0.4644], ["O", "9b", 0.1241, 0.8759, 0.3953]], "relaxed_in": "r²SCAN", "starting_structure": "a measured one from the Crystallography Open Database"}, "ground_state": {"method": "r²SCAN", "program": "dft", "energy_above_hull_meV_per_atom": 90, "magnetic_order": "none"}, "notes_on_the_results": {"notes": ["The longitudinal e is largest in size along (x, y, z) = (0.00, −0.74, 0.68), at −0.14 C/m². Of that, +0.28 comes from the electrons with the atoms held, and −0.42 from the atoms' shifts, to which the vibration at 949 cm⁻¹ (61% O and 39% Cl, by kinetic energy) gives −0.31.", "A plate's most nearly longitudinal thickness vibration has a coupling k² of up to 1.5%, with the plate's normal along (x, y, z) = (0.00, −0.62, 0.78). Along it, the static permittivity with the cell held is 5.1, and the stiffness against stretching is 27 GPa. A shear thickness vibration's k² is up to 2.1%, with the normal along a. Its motion is along (x, y, z) = (0.00, 0.58, 0.81), with an e of 0.09 C/m² in size and a stiffness at zero field of 8.4 GPa. The static permittivity along that normal is 5.6.", "In a film that its substrate holds in the plane, the transverse coefficient e₃₁,f, which is the charge on its faces for a stretch in the plane, is up to 0.07 C/m² in size, with the film's normal along (x, y, z) = (0.00, −0.99, 0.13). With that normal, e₃₁,f is +0.07 C/m² for a stretch along (x, y, z) = (1.00, 0.00, 0.00), against +0.03 for one across that. Of the +0.07, −0.41 comes from the electrons with the atoms held, and +0.48 from the atoms' shifts, to which the vibration at 949 cm⁻¹ (61% O and 39% Cl, by kinetic energy) gives +0.51. The harvesting figure e₃₁,f²/ε is up to 0.10 GPa, with the normal along (x, y, z) = (0.00, −0.99, 0.14), where the film's relative permittivity is 5.7.", "In size, the largest longitudinal d is 6.3 pC/N, along (x, y, z) = (0.00, −0.79, 0.62). The largest voltage coefficient g of a plate with electrodes on its faces, which is d over the free crystal's permittivity, both along its normal, is 133 mV m/N, along (x, y, z) = (0.00, −0.75, 0.67). The largest shear coefficient of any cut is 11.3 pC/N in size, with the field along a, and the shear in a plane that contains the field. The hydrostatic coefficient, which is the polarisation that an equal pressure on all sides gives, is 5.2 pC/N in size. For a field along the polar axis, in whichever sense gives the larger result, the least of the three principal strain coefficients is 0.4 pC/N. That is no further from zero than its error of 0.8 pC/N, so its sign isn't settled."]}, "run_times": {"this_property": ["r²SCAN DFPT Γ-point phonons, permittivity and Born charges with their ground state (5 atoms, 108 k-points, further k-points of its own for the field's response): 22 s on 4 vCPUs (Intel Xeon).", "r²SCAN single point with Berry-phase polarisation, 5 runs (5 atoms, 6×6×6 k-mesh): 6 to 9 s each on 4 vCPUs (Intel Xeon), summing to 42 s.", "Together these used 4.3 vCPU-minutes."]}}